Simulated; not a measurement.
{"formula": "GdIn3", "space_group": "Pm-3m", "property": "relaxed structure and ground state", "method": {"name": "LAK", "program": "VASP 6.6.1", "in_general": "The crystal is relaxed with density functional theory in VASP, a plane-wave PAW code, using LAK, a meta-GGA functional, with spin. DFT starts from a learned potential's guess (PET-MAD or PET-OMat) where that lies near the starting structure, and from the starting structure too where the guess goes far. A few collinear magnetic orders are tried wherever a moment survives, and the relaxation keeps the starting symmetry unless such an order lowers it. All this is at 0 K, for perfectly ordered crystals, without zero-point energy, spin–orbit coupling, a Hubbard U or long-range dispersion forces. VASP gives the energies, forces and stresses, and our own optimiser moves the atoms and the cell, with the stress corrected for the finite cutoff."}, "structure": {"cell": {"a": 4.737}, "sites": [["Gd", "1a", 0, 0, 0], ["In", "3c", 0, 0.5, 0.5]], "relaxed_in": "LAK", "starting_structure": "a calculated one from the Materials Project", "before_relaxation": {"space_group": "Pm-3m", "cell": {"a": 4.639}, "sites": [["Gd", "1a", 0, 0, 0], ["In", "3c", 0, 0.5, 0.5]]}}, "values": {"volume_Å3_per_atom": 26.58, "density_g_per_cm3": 7.84, "formation_energy_eV_per_atom": -0.464, "band_gap_eV": 0.0, "magnetic_order": "antiferromagnetic", "net_spin_moment_μB_per_formula_unit": 0.0, "largest_atomic_spin_moment_μB": 7.18}, "notes_on_the_results": {"notes": ["Relaxed GdIn₃: space group Pm-3m, 4 atoms in the primitive cell, 26.58 Å³ per atom, 7.84 g/cm³", "Neighbours: Gd has 12 In at 3.35 Å [cuboctahedron]. In has 4 Gd at 3.35 Å and 8 In at 3.35 Å [cuboctahedron].", "Formation energy: −0.464 eV per atom, from ferromagnetic hcp Gd (space group P6_3/mmc) and tetragonal In (space group I4/mmm).", "Magnetism: antiferromagnetic, with no net moment. Spins are opposed in 1/3 of the Gd–Gd pairs at 4.74 Å and in 2/3 at 6.70 Å. The spins form alternating (100) layers, 4.7 Å apart. The moments within atomic spheres, whose radii are about 0.4 of each atom's shortest bond and so grow with it, are Gd ±7.18 μB.", "This is the lowest state found from four collinear starts. On the structure relaxed from parallel spins, rougher runs with fewer k-points give the states these energies in meV per Gd, by the share of Gd–Gd pairs that are opposed: this order (1/3 at 4.74 Å), −22; 2/3 at 4.74 Å, −20; all at 4.74 Å, −11.6; parallel, 0. With the full k-points, and relaxed only where that promised a gain, this state lies 21 meV per Gd below parallel spins. Relaxing this order promised next to no gain, so its structure is the one to which the parallel start relaxed.", "Band gap (LAK): none, so it is a metal. The density of states at the Fermi level, averaged over about 0.1 eV, is 0.43 per eV per atom."]}, "run_times": {"this_calculation": ["VASP, LAK single point, 5 runs (spin-polarised, light settings): from 81 s (4 atoms, 54 k-points) to 17 min (8 atoms, 128 k-points) on 4 vCPUs (Intel Xeon), summing to 49 min.", "VASP, LAK single point (8 atoms, 512 k-points, spin-polarised): 24 min on 16 vCPUs (AMD EPYC).", "The learned potential PET-OMat, finite-difference Hessian to precondition DFT's relaxation, 3 runs (4 atoms): 8 to 9 s each on 4 vCPUs (AMD EPYC), summing to 26 s.", "VASP, LAK relaxation (4 atoms, 256 k-points, spin-polarised, 4 steps): 8.0 min on 4 vCPUs (Intel Xeon).", "VASP, LAK relaxation, 2 runs (4 atoms, spin-polarised, 3 steps): 7.4 min (1,024 k-points) and 14 min (11×11×11 k-mesh) on 16 vCPUs.", "VASP, LAK single point with band energies (8 atoms, 512 k-points, bands at 78 k-points, spin-polarised): 25 min on 16 vCPUs (AMD EPYC).", "Together these used 23 vCPU-hours."]}}